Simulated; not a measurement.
{"material": "amorphous SiO₂/largely crystalline HfO₂ with an oxide layer of 75% Mo and 25% Ba", "family": "dipole layers between amorphous silica and largely crystalline hafnia", "design": {"dopant": "Mo", "codopant": "Ba", "share": 25}, "added_cations_1e14_per_cm2": {"Ba": 1.81, "Mo": 5.44}, "method": "Learned potentials made this structure. NEP89 quenched the two films, and PET-MAD relaxed them, and then, with every mass set to 25 u, melted the middle of the stack at 5000 K, held it at 3200 K for 4.5 ps, cooled it to 1400 K in 9 ps and then to 100 K, and relaxed it. r²SCAN at 500 eV (PAW, Γ point, dipole correction) then relaxed it for up to 12 steps, towards 0.12 eV/Å. Atoms tagged 0 stayed where the potentials put them, and those tagged 2 moved as one body. The undoped stacks' and crystalline oxides' values were calculated beforehand in the DFT code, with the same PAW files. A threshold shift is the vacuum step of a blank, which is the same stack with a layer of HfO₂, less this stack's.", "check_against_measurements": "This method missed its check: for six elements, differences between mean shifts were 0.32 V off, where 0.25 was allowed and predicting no change gives 0.44. That supports a large change's direction, and not its size. The other quantities are unchecked. No measured shift was compared for Ba. No measured shift was compared for Mo.", "limits": "There is no silicon channel, gate metal or fixed charge, and the layer was put at the interface by hand. The potentials have no explicit long-range electrostatics. PET-MAD's energies favour large dipoles more than r²SCAN's do, so it probably exaggerates differences between layers. The slab's free faces can set its gap. The melt's height is fixed by an assumed volume for each oxide, which the added thickness mostly repeats.", "note": "This is one small glass. Its step scatters from glass to glass by 0.6 to 1.2 V, depending on the layer, so only the mean of many is a prediction. A state's shares are as the DFT code divides it among the atoms, and another division would give other shares.", "zero_of_the_shifts": "The blank only adds HfO₂ to HfO₂, which should shift nothing, yet its vacuum step lies 0.26 ± 0.05 V from that of the stack with no layer, for an unknown cause. So the zero of these shifts is unsure by about that much, and those from the blank were mostly more negative than the measured ones.", "threshold_shift_of_all_cells_V": {"mean": -0.727, "standard_error": 0.089, "cells": 125, "mean_from_the_stack_with_no_layer": -0.458}, "r2SCAN": {"vacuum_step_hafnia_less_silica_eV": -1.232, "slab_gap_eV": 2.371, "highest_filled_state_shares": {"Si": 0.0, "O": 0.95, "Hf": 0.05, "Mo": 0.0, "Ba": 0.0}, "lowest_empty_state_shares": {"Si": 0.0, "O": 0.37, "Hf": 0.04, "Mo": 0.58, "Ba": 0.0}, "threshold_shift_V": -0.294, "largest_force_left_eV_per_angstrom": 0.072, "dopants": {"Ba": {"effective_coordination_number": 6.9, "oxygen_bond_angstrom": 2.762, "share_of_its_oxygens_on_Si": 0.07, "share_of_its_oxygens_on_Hf": 0.5}, "Mo": {"effective_coordination_number": 4.09, "oxygen_bond_angstrom": 1.79, "share_of_its_oxygens_on_Si": 0.0, "share_of_its_oxygens_on_Hf": 0.56}}, "Si_O_Si_bridges": 48, "oxygens_on_one_Si": 0, "O_O_bonds": 0}, "structure_from_the_learned_potentials": {"cell_angstrom": [10.5, 10.5, 31.0], "elements": "Si Si O O Si O Si O Si Si O O O O O O Si O O Si O O Si O O O O O Si O O O O Si O O Si Si O O Si O Si Si O O Si Si O O O O O O Si O O O O O O O Si O O Si O Si Si O O Si O O O Hf Hf O Hf Hf O Hf Hf O O O O O O Hf O O O O O O O O O Hf Hf O O O Hf Hf O O O Hf O O O O Hf O Hf O O Hf Hf O Hf Hf Hf Hf O O O O O Hf O Hf O O O O O Hf O O O Hf O O O O O O Mo O Mo Ba O O O O O Ba Mo Mo O Mo O O O O O Mo O O", "tags": "1010111100011110001000011011000000011001111000111010100111000110000100011122122211121221221112212221211211121222212111221211212111222211212111221111111111111111111111111111", "positions_angstrom": [[0.772, 4.072, 12.057], [3.743, 7.962, 6.386], [9.535, 7.897, 12.94], [6.683, 7.696, 8.281], [9.196, 6.469, 12.164], [1.2, 7.804, 9.726], [6.216, 9.647, 12.269], [2.714, 5.63, 9.439], [7.82, 4.75, 7.439], [2.595, 2.684, 7.715], [5.491, 1.182, 6.552], [2.508, 0.839, 12.781], [2.471, 6.03, 18.092], [5.195, 0.245, 12.964], [6.046, 9.868, 10.653], [7.615, 5.301, 8.957], [2.109, 6.927, 8.695], [10.08, 1.79, 8.552], [6.071, 6.743, 10.661], [6.416, 6.373, 9.165], [4.412, 10.348, 8.514], [3.906, 3.559, 8.034], [4.159, 0.345, 6.978], [7.81, 9.948, 12.639], [5.882, 8.122, 12.764], [9.396, 4.462, 7.275], [4.282, 2.83, 12.844], [4.229, 1.202, 10.767], [6.806, 7.455, 6.669], [1.114, 6.364, 7.563], [6.284, 1.548, 9.049], [2.072, 2.208, 9.151], [2.573, 7.153, 5.534], [4.028, 4.717, 9.155], [5.128, 5.672, 8.502], [0.368, 3.618, 10.52], [10.078, 8.05, 9.809], [6.64, 1.864, 7.483], [7.368, 5.939, 6.413], [2.348, 4.53, 12.219], [0.926, 1.142, 12.491], [10.237, 5.261, 12.459], [9.352, 9.418, 12.352], [9.496, 8.738, 6.741], [3.752, 9.564, 6.086], [1.523, 3.654, 7.042], [4.042, 1.277, 12.379], [0.592, 2.186, 9.761], [4.426, 4.117, 10.591], [0.493, 5.216, 5.346], [7.659, 6.085, 12.585], [6.892, 3.44, 7.206], [0.547, 2.68, 12.925], [9.544, 8.254, 8.302], [1.056, 6.641, 5.971], [9.346, 6.805, 10.566], [9.691, 9.323, 10.759], [0.632, 1.05, 10.9], [3.296, 7.754, 7.95], [2.926, 1.389, 6.825], [8.011, 1.134, 7.086], [10.349, 0.022, 13.086], [3.978, 4.288, 12.147], [10.473, 7.84, 5.789], [5.292, 7.533, 6.053], [9.605, 1.288, 7.058], [10.063, 10.273, 6.676], [5.259, 0.482, 9.746], [0.107, 3.94, 6.338], [7.954, 8.522, 6.199], [10.096, 2.412, 5.949], [6.126, 6.573, 12.26], [3.304, 9.29, 21.824], [8.318, 0.501, 19.983], [1.982, 4.032, 23.837], [8.701, 0.531, 25.219], [7.192, 2.276, 20.091], [4.7, 7.537, 23.644], [3.454, 0.533, 25.228], [6.115, 2.283, 24.118], [8.084, 4.016, 15.916], [2.69, 8.086, 17.639], [1.775, 2.258, 20.264], [9.952, 4.036, 23.633], [8.521, 2.356, 21.673], [9.951, 0.534, 23.637], [4.75, 2.287, 25.595], [5.841, 9.311, 21.963], [4.7, 0.537, 23.641], [0.868, 5.783, 24.119], [0.794, 1.609, 15.518], [5.807, 7.54, 20.051], [8.312, 7.578, 19.974], [9.949, 7.535, 23.634], [1.981, 7.535, 23.839], [2.372, 9.925, 16.493], [9.999, 2.286, 25.593], [7.559, 9.284, 25.643], [7.558, 5.779, 25.648], [7.134, 9.312, 20.302], [6.115, 9.283, 24.121], [3.303, 2.316, 21.647], [8.419, 4.158, 19.918], [2.308, 2.284, 25.654], [9.711, 7.451, 21.496], [9.564, 0.605, 21.575], [3.324, 5.78, 21.356], [2.309, 9.284, 25.653], [3.039, 0.407, 20.041], [3.453, 7.534, 25.23], [7.23, 0.533, 23.827], [4.7, 4.041, 23.643], [1.98, 0.534, 23.84], [5.886, 4.027, 20.013], [0.868, 2.283, 24.122], [5.83, 2.297, 21.966], [7.112, 5.831, 20.264], [5.79, 5.784, 21.97], [10.0, 9.28, 25.593], [8.704, 7.53, 25.22], [9.737, 4.095, 21.522], [7.557, 2.281, 25.642], [4.548, 0.601, 21.535], [4.463, 7.528, 21.487], [0.867, 9.283, 24.122], [1.787, 5.744, 20.018], [7.231, 4.034, 23.828], [5.837, 0.588, 20.026], [7.256, 8.017, 15.751], [3.053, 7.939, 19.822], [7.227, 7.531, 23.835], [3.453, 4.033, 25.23], [9.999, 5.781, 25.59], [8.703, 4.031, 25.218], [0.595, 5.76, 21.986], [4.562, 8.342, 16.977], [4.75, 5.784, 25.605], [0.623, 0.499, 20.331], [2.307, 5.784, 25.65], [4.524, 4.012, 21.472], [0.748, 9.089, 21.882], [8.52, 5.803, 21.787], [4.752, 9.286, 25.599], [6.113, 5.781, 24.126], [0.707, 4.018, 20.06], [0.442, 7.214, 19.902], [0.506, 5.02, 15.039], [3.082, 5.947, 14.945], [1.386, 9.283, 18.694], [5.04, 4.862, 17.319], [1.091, 0.617, 16.893], [6.247, 0.087, 15.815], [8.338, 4.284, 17.62], [8.494, 1.479, 15.434], [4.967, 5.496, 12.706], [1.524, 1.766, 18.24], [9.994, 4.834, 17.66], [2.496, 3.834, 16.609], [7.117, 9.263, 18.172], [9.39, 7.708, 17.506], [1.803, 5.556, 15.985], [3.891, 3.715, 17.791], [1.266, 7.366, 16.412], [1.925, 9.475, 20.444], [8.64, 9.274, 21.79], [4.61, 2.185, 17.629], [9.974, 10.377, 17.032], [3.222, 3.813, 19.621], [7.415, 5.764, 18.135], [6.212, 9.061, 16.641], [0.551, 2.338, 21.982], [7.83, 2.532, 18.105]]}, "structure_after_r2SCAN": {"cell_angstrom": [10.5, 10.5, 31.0], "elements": "Si Si O O Si O Si O Si Si O O O O O O Si O O Si O O Si O O O O O Si O O O O Si O O Si Si O O Si O Si Si O O Si Si O O O O O O Si O O O O O O O Si O O Si O Si Si O O Si O O O Hf Hf O Hf Hf O Hf Hf O O O O O O Hf O O O O O O O O O Hf Hf O O O Hf Hf O O O Hf O O O O Hf O Hf O O Hf Hf O Hf Hf Hf Hf O O O O O Hf O Hf O O O O O Hf O O O Hf O O O O O O Mo O Mo Ba O O O O O Ba Mo Mo O Mo O O O O O Mo O O", "tags": "1010111100011110001000011011000000011001111000111010100111000110000100011122122211121221221112212221211211121222212111221211212111222211212111221111111111111111111111111111", "positions_angstrom": [[0.806, 4.022, 12.099], [3.743, 7.962, 6.386], [9.584, 7.866, 12.909], [6.683, 7.696, 8.281], [9.247, 6.428, 12.156], [1.217, 7.822, 9.718], [6.25, 9.624, 12.267], [2.713, 5.628, 9.436], [7.82, 4.75, 7.439], [2.595, 2.684, 7.715], [5.491, 1.182, 6.552], [2.552, 0.782, 12.75], [3.049, 5.475, 18.124], [5.228, 0.211, 12.967], [6.067, 9.852, 10.651], [7.615, 5.301, 8.957], [2.109, 6.927, 8.695], [10.08, 1.79, 8.552], [6.107, 6.764, 10.659], [6.416, 6.373, 9.165], [4.412, 10.348, 8.514], [3.906, 3.559, 8.034], [4.159, 0.345, 6.978], [7.846, 9.911, 12.623], [5.93, 8.095, 12.773], [9.396, 4.462, 7.275], [4.324, 2.8, 12.841], [4.258, 1.189, 10.769], [6.806, 7.455, 6.669], [1.114, 6.364, 7.563], [6.284, 1.548, 9.049], [2.072, 2.208, 9.151], [2.573, 7.153, 5.534], [4.028, 4.717, 9.155], [5.128, 5.672, 8.502], [0.37, 3.581, 10.562], [10.093, 8.028, 9.799], [6.64, 1.864, 7.483], [7.368, 5.939, 6.413], [2.38, 4.486, 12.218], [0.974, 1.088, 12.472], [10.282, 5.226, 12.511], [9.377, 9.382, 12.325], [9.496, 8.738, 6.741], [3.752, 9.564, 6.086], [1.523, 3.654, 7.042], [4.082, 1.247, 12.379], [0.596, 2.169, 9.769], [4.43, 4.102, 10.582], [0.493, 5.216, 5.346], [7.704, 6.051, 12.554], [6.892, 3.44, 7.206], [0.598, 2.61, 12.943], [9.544, 8.254, 8.302], [1.056, 6.641, 5.971], [9.412, 6.758, 10.56], [9.688, 9.299, 10.735], [0.656, 1.011, 10.886], [3.296, 7.754, 7.95], [2.926, 1.389, 6.825], [8.011, 1.134, 7.086], [10.396, -0.038, 13.07], [4.012, 4.258, 12.15], [10.473, 7.84, 5.789], [5.292, 7.533, 6.053], [9.605, 1.288, 7.058], [10.063, 10.273, 6.676], [5.276, 0.466, 9.747], [0.107, 3.94, 6.338], [7.954, 8.522, 6.199], [10.096, 2.412, 5.949], [6.173, 6.551, 12.248], [3.965, 8.8, 21.837], [8.942, 0.014, 20.011], [2.62, 3.526, 23.867], [9.34, 0.024, 25.249], [7.802, 1.777, 20.127], [5.339, 7.03, 23.674], [4.093, 0.027, 25.258], [6.754, 1.776, 24.148], [8.579, 3.545, 15.99], [3.211, 7.524, 17.689], [2.397, 1.756, 20.294], [10.591, 3.529, 23.663], [9.131, 1.874, 21.709], [10.59, 0.027, 23.667], [5.389, 1.78, 25.625], [6.491, 8.822, 21.994], [5.339, 0.03, 23.671], [1.507, 5.277, 24.149], [1.28, 1.084, 15.558], [6.387, 7.034, 20.085], [8.887, 7.084, 20.041], [10.588, 7.028, 23.664], [2.62, 7.028, 23.869], [2.855, 9.372, 16.564], [10.638, 1.779, 25.623], [8.198, 8.778, 25.673], [8.197, 5.272, 25.678], [7.756, 8.818, 20.344], [6.754, 8.777, 24.151], [3.928, 1.814, 21.678], [9.028, 3.664, 19.942], [2.947, 1.777, 25.684], [10.338, 6.927, 21.511], [10.172, 0.13, 21.615], [3.95, 5.252, 21.425], [2.948, 8.777, 25.683], [3.678, -0.087, 20.042], [4.092, 7.027, 25.26], [7.869, 0.026, 23.857], [5.339, 3.534, 23.673], [2.619, 0.027, 23.87], [6.487, 3.526, 20.035], [1.506, 1.776, 24.152], [6.463, 1.791, 21.992], [7.722, 5.331, 20.316], [6.421, 5.273, 22.003], [10.638, 8.773, 25.623], [9.343, 7.023, 25.25], [10.358, 3.595, 21.549], [8.196, 1.774, 25.672], [5.183, 0.109, 21.559], [5.07, 7.002, 21.526], [1.506, 8.776, 24.152], [2.399, 5.219, 20.068], [7.87, 3.527, 23.858], [6.454, 0.102, 20.044], [7.756, 7.303, 15.86], [3.583, 7.362, 19.917], [7.866, 7.024, 23.865], [4.092, 3.526, 25.26], [10.638, 5.274, 25.62], [9.342, 3.524, 25.248], [1.237, 5.258, 22.02], [5.086, 7.743, 17.049], [5.389, 5.277, 25.635], [1.277, -0.022, 20.438], [2.946, 5.277, 25.68], [5.142, 3.51, 21.506], [1.422, 8.498, 21.893], [9.144, 5.292, 21.832], [5.391, 8.779, 25.629], [6.752, 5.274, 24.156], [1.305, 3.492, 20.086], [0.925, 6.529, 19.857], [0.961, 4.506, 15.021], [3.52, 5.36, 14.918], [1.942, 8.71, 18.802], [5.579, 4.431, 17.312], [1.608, 0.108, 16.941], [6.774, -0.624, 15.758], [8.918, 3.796, 17.674], [8.89, 0.984, 15.595], [5.023, 5.466, 12.667], [2.072, 1.25, 18.283], [10.578, 4.324, 17.642], [3.01, 3.319, 16.631], [7.67, 8.739, 18.197], [9.958, 7.193, 17.592], [2.264, 4.996, 15.987], [4.434, 3.291, 17.801], [1.796, 6.807, 16.461], [2.576, 8.994, 20.5], [9.295, 8.784, 21.805], [5.177, 1.772, 17.637], [10.5, 9.881, 17.142], [3.815, 3.332, 19.654], [8.009, 5.28, 18.195], [6.749, 8.416, 16.694], [1.169, 1.847, 22.014], [8.44, 2.024, 18.136]]}, "run_times": ["melt and quench of 2 cells with the learned potential PET-MAD, 64 runs (172 atoms): 2,215 to 5,011 s each on 4 vCPUs (AMD EPYC, Intel Xeon).", "r²SCAN relaxation, 128 runs (172 atoms): 112 to 2,247 s each on 16 vCPUs (AMD EPYC, Intel Xeon).", "HSE06 single point, 4 runs (172 atoms): 556 to 752 s each on 16 vCPUs (AMD EPYC, Intel Xeon)."]}